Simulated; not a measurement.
{"formula": "OsTe2", "space_group": "Pa-3", "property": "relaxed structure and ground state", "method": {"name": "r²SCANh", "program": "dft", "in_general": "The crystal is relaxed with density functional theory in a plane-wave PAW code, using r²SCANh, a hybrid of r²SCAN with a tenth of exact exchange, with spin. DFT starts from a learned potential's guess (PET-MAD or PET-OMat) where that lies near the starting structure, and from the starting structure too where the guess goes far. A few collinear magnetic orders are tried wherever a moment survives, and the relaxation keeps the starting symmetry unless such an order lowers it. All this is at 0 K, for perfectly ordered crystals, without zero-point energy, spin–orbit coupling, a Hubbard U or long-range dispersion forces. Here r²SCAN relaxes each crystal first and searches its magnetic orders. r²SCANh then relaxes it again on a coarser k-mesh, and its energy is corrected to the usual mesh by the change that r²SCAN shows between the two. That leaves an error of about 2 meV per atom in an insulator, and up to 20 in a metal. Where both functionals give a crystal no moments and a gap of over 0.15 eV, and r²SCAN shows that the coarser mesh displaces its structure, that is corrected in the same way.", "caveats": ["Spin–orbit coupling, which is left out, may narrow or close this gap. In our tests on 257 tellurides, pooled over methods from PBE and r²SCAN to hybrids and G₀W₀, it took 0.2 eV off the gap in the median, and up to 0.6."]}, "values": {"volume_Å3_per_atom": 22.03, "density_g_per_cm3": 11.19, "formation_energy_eV_per_atom": -0.204, "band_gap_eV": 0.56, "least_direct_gap_eV": 0.67, "magnetic_order": "none"}, "structure": {"cell": {"a": 6.418}, "sites": [["Os", "4a", 0, 0, 0], ["Te", "8c", 0.3737, 0.3737, 0.3737]], "relaxed_in": "r²SCANh", "starting_structure": "a measured one from the Crystallography Open Database", "before_relaxation": {"space_group": "Pa-3", "cell": {"a": 6.397}, "sites": [["Os", "4a", 0, 0, 0], ["Te", "8c", 0.3729, 0.3729, 0.3729]]}}, "measured": ["Measured at an unlisted temperature: a = 6.397 Å (Stingl et al., Zeitschrift für Kristallographie 202, 163, 1992; COD 8104490). The relaxed volume is 1.0% larger. In the measured cell, the relaxed fractional coordinates put every atom within 0.01 Å of its measured place."], "notes_on_the_results": {"notes": ["Relaxed OsTe₂: space group Pa-3, 12 atoms in the primitive cell, 22.03 Å³ per atom, 11.19 g/cm³", "Neighbours: Os has 6 Te at 2.66 Å [OsTe₆ octahedron, angles 85 to 95°]. Te has 3 Os at 2.66 Å and 1 Te at 2.81 Å.", "Formation energy: −0.204 eV per atom, from hcp Os (space group P6_3/mmc) and trigonal Te (space group P3_121).", "Magnetism: no moments. No lower state with moments came from a search in r²SCAN, or from a start with high spins in r²SCANh.", "r²SCANh began from r²SCAN's result, and ran on a coarser k-mesh. r²SCAN makes this crystal a metal, unlike r²SCANh, so it can't correct the energy for that mesh, which may leave it off by up to about 20 meV per atom.", "r²SCAN had relaxed the crystal to 22.27 Å³ per atom.", "Band gap (r²SCANh): 0.56 eV, indirect, from a point near k = (0.36, 0, 0) to Γ. The least direct gap is 0.67 eV, at Γ. Spin–orbit coupling, which is left out, may narrow or close this gap. In our tests on 257 tellurides, pooled over methods from PBE and r²SCAN to hybrids and G₀W₀, it took 0.2 eV off the gap in the median, and up to 0.6. On this structure r²SCAN's gap is 0.09 eV, and its least direct gap is 0.25 eV. Here k is in the reciprocal axes of the conventional cell."]}, "run_times": {"this_calculation": ["r²SCAN single point, 7 runs (12 atoms): from 7 s (54 k-points) to 22 s (432 k-points) on 4 vCPUs, summing to 93 s.", "r²SCAN relaxation (12 atoms, 128 k-points, 5 steps): 17 s on 4 vCPUs (Intel Xeon).", "r²SCAN+U single point, 2 runs (12 atoms): 11 s (128 k-points) and 12 s (32 k-points, spin-polarised) on 4 vCPUs (Intel Xeon).", "r²SCANh single point, 3 runs (12 atoms, 54 k-points): from 18 s to 40 s (spin-polarised) on 16 vCPUs, summing to 78 s.", "r²SCANh single point, 3 runs (12 atoms, 54 k-points): from 19 s to 2.1 min (spin-polarised) on 16 vCPUs, summing to 3.3 min.", "PBEsol+U single point (12 atoms, 3×3×3 k-mesh, spin-polarised): 8 s on 4 vCPUs (Intel Xeon).", "r²SCANh relaxation (12 atoms, 54 k-points, 5 steps): 43 s on 16 vCPUs (AMD EPYC).", "r²SCAN single point with band energies (12 atoms, 250 k-points, bands at 61 k-points): 9 s on 16 vCPUs (AMD EPYC).", "r²SCAN single point with band energies (12 atoms, 250 k-points, bands at 12 k-points): 15 s on 4 vCPUs (AMD EPYC).", "r²SCANh single point with band energies, 2 runs (12 atoms, 54 k-points): 21 s (bands at 1 k-point) and 25 s (bands at 2 k-points) on 16 vCPUs (AMD EPYC).", "Together these used 1.8 vCPU-hours."]}}